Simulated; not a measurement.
{"formula": "MgFeGa", "space_group": "P4/nmm", "property": "magnetic ground state among collinear orders", "method": {"name": "r²SCAN", "program": "dft", "known_error": "On metals of V to Ni other than oxides and halides in our tests, it told rightly whether a magnet has a net moment or is an antiferromagnet in 82 of 96, made strong magnets' net moments 14% too large on average, and gave moments to 13 of 22 that have no magnetic order. Its competing phases and elements may have used any of our builds. Put on one zero, their energies agreed within 0.13 meV per atom in nine of ten, but about one magnetic run in fifty ended in another state."}, "notes": ["The moments are spins alone, and a site's is that within a sphere whose radius is about 0.4 of its atom's shortest bond.", "Moments that are too large can reverse the polarisation's sign, as they do in iron.", "r²SCAN puts the magnetic metals Cr, Fe and Co too low in energy beside many of their compounds, so one that has been made can seem unstable, most of all where that element is among its competing phases.", "In our tests r²SCAN made most magnetic metals' net moments too large, a few by over half. A weak moment can be several times too large, and even a large one may not be real."], "caution": "Some of these results are doubtful; see the notes after them.", "values": {"magnetic_order": "ferromagnetic", "kind_of_order_is_decided_in_this_method": true, "net_moment_μB_per_formula_unit": 2.23, "magnetisation_T": 0.54, "site_moments_μB": {"Mg": -0.05, "Fe": 2.59, "Ga": -0.1}, "spin_polarisation_at_fermi_level_percent": -27, "list_of_orders": [{"order": "parallel spins", "energy_meV_per_magnetic_atom": 0}, {"order": "spins opposed in none of the Fe–Fe pairs at 2.66 Å and half at 6.79 Å", "energy_meV_per_magnetic_atom": 14.3}, {"order": "spins opposed in none of the Fe–Fe pairs at 2.66 Å and all at 6.79 Å", "energy_meV_per_magnetic_atom": 25}, {"order": "spins opposed in 1/4 of the Fe–Fe pairs at 2.66 Å and none at 6.79 Å", "energy_meV_per_magnetic_atom": 49}, {"order": "spins opposed in all of the Fe–Fe pairs at 2.66 Å and none at 6.79 Å", "energy_meV_per_magnetic_atom": 173}]}, "structure": {"origin_choice": 2, "cell": {"a": 3.764, "c": 6.788}, "sites": [["Mg", "2c", 0.25, 0.25, 0.3411], ["Fe", "2a", 0.75, 0.25, 0], ["Ga", "2c", 0.25, 0.25, 0.7536]], "relaxed_in": "r²SCAN", "starting_structure": "a calculated one from the Alexandria database"}, "ground_state": {"method": "r²SCAN", "program": "dft", "energy_above_hull_meV_per_atom": 95}, "notes_on_the_results": {"notes": ["By their coarse meshes of k-points, the list's energies can be several meV off.", "The polarisation is averaged over about 0.1 eV, and is negative since it favours the minority spin.", "This is the lowest state found from 11 collinear starts. The list's distances and energies, per Fe, are from rougher runs with fewer k-points, on the structure relaxed from parallel spins. With the two compared states relaxed and with the full k-points, the best other state of this shape (spins opposed in none of the pairs at 2.66 Å and all at 6.79 Å) lies 10.7 meV per Fe higher. One opposed order ends in a cell of another shape, which differs from this one by a strain of up to 12%, and lies 9.8 meV per Fe above this state. That isn't a coupling of the spins. An order that turns over less often, as with two layers up and two down, or unevenly, as with one spin in four, lies closer to parallel spins, at +4.8 meV per Fe with the full k-points, but isn't counted as the best other state. At least one more order whose period is longer than the shortest in its direction lies closer too, and isn't counted either. The list leaves out further states, from +79 up."]}}